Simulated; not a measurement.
{"subject": "Segregation of Cu in place of Ru to the coincidence interface of RuAl(110) with O-terminated α-quartz SiO2(0001)", "series": ["Guests in place of Ru at the coincidence interface of RuAl(110) with O-terminated α-quartz SiO2(0001), in which the guest changes", "Cu in place of Ru at the interfaces of RuAl (CsCl type), in which the other material or the faces that meet changes"], "method": "Plane-wave PAW r²SCAN, at a cutoff of 540 eV, with no spin–orbit coupling, zero-point energy or entropy. The periodic cell has 234 sites and one guest for every 1.26 nm² of the interface, 8.4 Å from its images. Its size is fixed, and its second interface, whose atoms are held, is 13.8 Å away across the RuAl. The learned potential PET-MAD proposed forms at the interface from 70 starts. r²SCAN relaxed 7 of those forms, mostly the likeliest to be lowest. The perfect crystal, in a cell of 128 sites, was searched likewise. Throughout, the perfect crystal included, the guest replaces one Ru atom. It may prefer another sort of site, which isn't compared here. A guest beside a vacancy wasn't tried, and a large one may lie lower there. Nor was it tried on the sites of the SiO2 or inside that, where it may lie lower. Relaxations ran to 0.015 eV/Å, looser than the program's default, on 3 k-points with a Gaussian smearing of 0.25 eV. Each energy is a single point on 19 k-points, at a smearing of 0.15 eV, with a search for lower electronic states, extrapolated to no smearing. In those the program solves a few k-points and interpolates to the rest, which isn't its default, and the search's trials take a coarser mesh. The other cells' meshes are about as dense. The other methods are such single points on r²SCAN's lowest structures, scaled to their own volume of RuAl: PBEsol (510 eV, lengths × 0.9975) and RPBE (510 eV, lengths × 1.0131). Neighbours are an element's atoms up to 1.25 times as far as its nearest. A segregation energy is a form's energy less that of the guest's lowest form in the perfect crystal, so a negative one means that the interface binds it. Whether the guest would dissolve or precipitate isn't tested.", "known_errors": "In our tests on 6 cases at interfaces, twice the area moved the lowest segregation energy by 0.04 eV on average (8% of the mean size, and at most 0.11 eV), and the change in the work of separation by 0.07 eV on average (8% of the mean size, and at most 0.18 eV). Harder searches on other potentials found a form over 0.05 eV lower, in the bulk or at the interface, in none of 20 random cases, and on the faces in 4 of 20. None of those tests had a compound wire or SiO2. ", "lab_check": "Too few measurements could be compared to pass or fail our segregation energies at interfaces. Against the only one, a loosely measured enthalpy at Al's interface with Al₂O₃, r²SCAN bound the guest too weakly, by 57% of the measured size.", "clean_interface": {"method": "r²SCAN", "surface_cells_of_wire_and_partner": [10, 6], "angle_between_their_shortest_lattice_vectors_deg": 0.0, "wire_strain_percent": 0, "partner_principal_strains_percent": [1.1, -1.0], "wire_thickness_A": 13.8, "partner_thickness_A": 10.7, "wire_atoms_in_a_full_layer": 20, "wire_atoms_added_at_the_interface": 12, "wires_outer_layers": [{"atoms": 12, "spacing_from_the_partners_first_layer_A": 1.12}], "pairs_across_the_interface": {"Al-O": {"shortest_A": 1.73, "within_2.24_A": {"pairs_per_nm2": 15.1, "mean_A": 1.89}}, "Al-Si": {"shortest_A": 2.64, "within_2.78_A": {"pairs_per_nm2": 0.8, "mean_A": 2.64}}, "Ru-O": {"shortest_A": 2.17, "within_2.54_A": {"pairs_per_nm2": 1.6, "mean_A": 2.18}}, "Ru-Si": {"shortest_A": 3.04, "within_3.08_A": {"pairs_per_nm2": 0.8, "mean_A": 3.04}}}, "work_of_separation_J_m2": 6.27, "parted_face": "The faces keep the interface's own arrangement or number of atoms, so they aren't both perfect.", "work_of_adhesion_against_a_perfect_face_J_m2": 5.44, "work_of_parting_one_layer_within_the_wire_J_m2": 3.55, "bonds_that_the_partners_bare_face_formed_A": {"O-O": [1.61, 1.61, 1.61, 1.61, 1.61, 1.62]}, "partner": "Every layer of it has distorted, by 0.17 to 1.03 Å.", "doubts": ["Some of these results are doubtful; see the notes after them."], "found_by": "learned potentials' searches over translations and the number of the wire's formula units, with the lowest forms relaxed in r²SCAN. The orientation and termination were chosen, and the interface was kept sharp.", "antisites": "The clean interface already has Ru on sites of the crystal's Al (2.4 to 2.6 Å from the plane). Sites here are named by their atoms in the clean cell. So a guest or vacancy in such an atom's place is really on the other sublattice, and its binding includes that antisite's removal, while the other element in its place restores the crystal's order.", "notes_on_the_results": {"doubts": ["It has an electronic state 0.10 eV a cell below the one in which it was relaxed."]}}, "doubts": ["Some of these results are doubtful; see the notes after them."], "in_the_perfect_crystal": [{"form": "in place of Ru", "r²SCAN": {"site_without_the_guest": {"neighbours": "8 Al at a mean 2.58 Å and 6 Ru at a mean 2.98 Å", "Voronoi_volume_A3": 13.3}, "guest_to_neighbours_A": {"Al": [2.64, 2.64, 2.64, 2.64, 2.64, 2.64, 2.64, 2.64], "Ru": [2.93, 2.93, 2.93, 2.93, 2.93, 2.93]}, "guest_Voronoi_volume_A3": 13.7, "largest_move_of_the_host_A": 0.06, "guest_Bader_charge_e": -0.72}}], "at_the_interface": [{"form": "in place of Ru, 0.8 Å from the plane", "such_places_per_nm2": 0.79, "r²SCAN": {"site_without_the_guest": {"neighbours": "1 O at a mean 2.19 Å, 3 Ru at a mean 2.65 Å and 5 Al at a mean 2.63 Å", "Voronoi_volume_A3": 14.9}, "guest_to_neighbours_A": {"O": [2.02], "Ru": [2.49, 2.6, 2.81], "Al": [2.5, 2.63, 2.66, 2.88]}, "guest_Voronoi_volume_A3": 16.0, "largest_move_of_the_host_A": 0.65, "guest_Bader_charge_e": -0.18, "segregation_energy_eV": -1.05}}, {"form": "in place of Ru, 0.8 Å from the plane (the roomiest site)", "such_places_per_nm2": 0.79, "r²SCAN": {"site_without_the_guest": {"neighbours": "1 O at a mean 2.17 Å, 3 Ru at a mean 2.59 Å and 5 Al at a mean 2.79 Å", "Voronoi_volume_A3": 15.2}, "guest_to_neighbours_A": {"O": [2.03], "Ru": [2.47, 2.57, 2.76], "Al": [2.53, 2.58, 2.63, 2.86]}, "guest_Voronoi_volume_A3": 15.0, "largest_move_of_the_host_A": 0.12, "guest_Bader_charge_e": -0.28, "segregation_energy_eV": -0.96}}, {"form": "in place of Ru, 2.5 Å from the plane", "such_places_per_nm2": 0.79, "r²SCAN": {"site_without_the_guest": {"neighbours": "8 Al at a mean 2.61 Å and 4 Ru at a mean 3.00 Å", "Voronoi_volume_A3": 14.4}, "guest_to_neighbours_A": {"Al": [2.54, 2.58, 2.61, 2.63, 2.65, 2.67, 2.69], "Ru": [2.8, 2.86, 2.94, 2.97]}, "guest_Voronoi_volume_A3": 15.6, "largest_move_of_the_host_A": 0.64, "guest_Bader_charge_e": -0.75, "segregation_energy_eV": -0.12}}, {"form": "in place of Ru, 2.6 Å from the plane", "such_places_per_nm2": 0.79, "r²SCAN": {"site_without_the_guest": {"neighbours": "7 Ru at a mean 2.60 Å, 5 Al at a mean 2.93 Å and 2 O at a mean 3.56 Å", "Voronoi_volume_A3": 14.3}, "guest_to_neighbours_A": {"Al": [2.53, 2.85, 2.96, 3.04, 3.11], "Ru": [2.55, 2.56, 2.58, 2.6, 2.62, 2.64, 2.67], "O": [3.12, 3.88]}, "guest_Voronoi_volume_A3": 14.1, "largest_move_of_the_host_A": 0.08, "guest_Bader_charge_e": -0.16, "segregation_energy_eV": -0.11}}, {"form": "in place of Ru, 2.6 Å from the plane", "such_places_per_nm2": 0.79, "r²SCAN": {"site_without_the_guest": {"neighbours": "7 Ru at a mean 2.59 Å, 5 Al at a mean 2.97 Å and 2 O at a mean 3.45 Å", "Voronoi_volume_A3": 14.8}, "guest_to_neighbours_A": {"Ru": [2.55, 2.56, 2.6, 2.62, 2.63, 2.64, 2.64], "Al": [2.71, 2.87, 3.0, 3.12, 3.12], "O": [3.16, 3.62]}, "guest_Voronoi_volume_A3": 15.0, "largest_move_of_the_host_A": 0.07, "guest_Bader_charge_e": -0.02, "segregation_energy_eV": -0.09}}, {"form": "in place of Ru, 2.6 Å from the plane", "such_places_per_nm2": 0.79, "r²SCAN": {"site_without_the_guest": {"neighbours": "5 Al at a mean 2.58 Å, 8 Ru at a mean 2.83 Å and 2 O at a mean 3.50 Å", "Voronoi_volume_A3": 13.5}, "guest_to_neighbours_A": {"Al": [2.47, 2.49, 2.55, 2.65, 2.71], "Ru": [2.57, 2.62, 2.69, 2.75, 2.76, 2.78, 3.14], "O": [3.37, 3.59]}, "guest_Voronoi_volume_A3": 13.3, "largest_move_of_the_host_A": 0.09, "guest_Bader_charge_e": -0.67, "segregation_energy_eV": -0.04}}, {"form": "in place of Ru, 2.6 Å from the plane (the tightest site)", "such_places_per_nm2": 0.79, "r²SCAN": {"site_without_the_guest": {"neighbours": "5 Al at a mean 2.58 Å and 8 Ru at a mean 2.82 Å", "Voronoi_volume_A3": 13.3}, "guest_to_neighbours_A": {"Al": [2.41, 2.51, 2.56, 2.59, 2.78], "Ru": [2.55, 2.62, 2.69, 2.74, 2.84, 2.97, 3.03, 3.05]}, "guest_Voronoi_volume_A3": 13.2, "largest_move_of_the_host_A": 0.08, "guest_Bader_charge_e": -0.67, "segregation_energy_eV": 0.04}}], "lowest_form": {"segregation_energy_eV": {"r²SCAN": -1.05, "PBEsol": -1.15, "RPBE": -1.11}, "agreement": "The methods agree on the sign. In r²SCAN, PBEsol and RPBE the interface binds the guest. They span 0.10 eV, or 9% of the largest."}, "cohesion": {"method": "The cell is parted between its two materials by 13 Å of vacuum, with a dipole correction, and relaxed. The change in the work of separation is the guest's energy on the faces less that in its lowest form at the interface (Rice and Wang's measure), so a positive one strengthens it and a negative one embrittles it. This is ideal brittle parting, with no plasticity, and it matters only as far as the guest gathers there. r²SCAN relaxed 6 of the potential's forms on the faces. The two materials stay joined at the cell's second interface.", "lab_check": "This sort missed its lab check, of the sign of a guest's effect on adhesion. With the guest in the lowest form that counted on either face, r²SCAN (in some cases r²SCAN+rVV10) had the right sign in 12 of 13 cases where it lowers a measured adhesion, and in 6 of 11 where it raises one (3 of 11 before we found values on oxides' faces unsound, and stopped counting them). With the guest kept on the wire's face those were 9 of 13 and 9 of 11. Most of the measurements are loose, and a bare face can be far more reactive than a real one.", "doubts": ["The bare oxygen-rich face is far more reactive than a real one, and the lowest way of pairing its oxygens wasn't searched for.", "Some of these results are doubtful; see the notes after them."], "with_the_guest_on_the_face_of_the_wire": {"form": "in place of Ru, in the outermost plane of the face of RuAl", "r²SCAN": {"site_without_the_guest": {"neighbours": "3 Ru at a mean 2.77 Å and 5 Al at a mean 2.57 Å"}, "guest_to_neighbours_A": {"Ru": [2.51, 2.84, 2.84], "Al": [2.54, 2.59, 2.6, 2.63, 2.63]}, "largest_move_of_the_host_A": 0.08, "guest_Bader_charge_e": -0.78, "change_in_work_function_eV": 0.01, "segregation_energy_eV": -0.16}, "change_in_work_of_separation_eV_per_guest": {"r²SCAN": 0.89, "PBEsol": 0.81, "RPBE": 0.88}, "at_this_coverage": {"r²SCAN": {"J_m2": 0.11, "percent_of_the_clean_work": 1.8}}, "agreement": "The methods agree on the sign. In r²SCAN, PBEsol and RPBE it raises the work of this parting, which may not be the easiest. They span 0.08 eV, or 9% of the largest."}, "with_the_guest_on_the_face_of_the_other_material": "No value is given. That parting may be the easier one.", "notes_on_the_results": {"doubts": ["In r²SCAN and RPBE, on the faces, the cell without the guest is magnetic, which may be an artefact.", "The clean RuAl parts more easily within itself, so this isn't where the joint would break, and its own atoms may also gain by staying on the other face.", "So its faces are metastable, and the value of a guest that disturbs them is unsure by up to about 1.3 eV."]}}, "structure": {"about": "The lowest form at the interface, relaxed in r²SCAN, in Å, from the guest outwards. The interface is normal to z.", "cell": [[0.0, 8.436, 0.0], [-14.914, 0.0, 0.0], [-0.48, -0.466, 24.499]], "atoms": "Cu 0.00 0.00 0.00; O -1.18 0.79 1.44; Ru 0.06 -1.85 -1.67; Al 1.67 0.16 -1.85; Ru -1.82 0.13 -1.85; Al -1.26 2.27 0.39; Al -1.66 -2.08 0.06; Ru -0.02 2.12 -1.84; Al 1.76 -2.27 0.18; Si -1.98 -0.23 2.39; O 0.21 2.85 1.41; O -2.66 -1.36 1.42; Al 1.51 2.97 0.02; O 2.78 -1.39 1.43; O -0.96 -0.93 3.44; O 2.36 0.97 2.81; Ru -0.09 0.06 -3.84; Ru 3.01 -2.00 -1.93; Si 3.40 -0.15 2.29; Ru -3.08 2.25 -1.64; Ru 2.98 2.28 -1.80; Ru -3.12 -2.11 -1.86; O 1.78 -3.80 1.16; O -0.29 -3.38 2.90; O -3.11 0.59 3.20; Al 4.32 -1.28 0.06; O 4.43 0.34 1.10; Ru -1.21 -4.07 -1.74; Ru 1.37 -4.00 -1.98; Al -1.50 -2.07 -3.93; Al 1.47 -1.99 -4.02; Si -0.41 -2.29 4.11; Si 0.82 4.04 2.34; Al -1.55 2.15 -3.95; Al -4.43 -1.72 0.36; Al 1.49 2.16 -3.99; Ru -4.41 0.08 -1.87; Al 4.50 1.99 0.18; Al 4.51 0.22 -2.10; Ru 2.94 0.10 -4.02; Si 2.13 1.97 4.08; Ru -3.04 0.03 -3.98; Ru -3.00 4.08 -0.06; Al -4.86 1.55 0.25; O 1.71 3.43 3.53; O 1.08 -2.11 4.73; O 0.92 1.43 5.01; O -1.59 2.21 4.61; O -5.24 0.00 1.26; Si -3.11 1.93 4.10; O 4.20 -0.72 3.57; O -4.31 -3.33 1.34; O 4.69 3.04 1.58; O -3.69 3.16 3.20; Ru -0.02 4.25 -4.01; Si -0.49 1.75 5.74; O -1.40 -2.83 5.27; Al -1.47 0.06 -6.10; Al 1.43 0.07 -6.11; Al 4.47 -1.99 -4.05; Al 4.47 -4.13 -1.86; O 3.51 2.11 4.89; Al 4.47 2.20 -3.99; Ru -0.03 -2.08 -6.04; Al -4.51 2.21 -3.96; Ru 5.84 -1.96 -1.77; Al -4.55 -2.08 -4.00; Ru -2.94 4.26 -3.82; Ru -0.03 2.19 -6.05; Ru 2.95 -4.14 -3.99; O -3.87 -2.32 4.68; O 5.01 -3.07 2.79; O -5.69 2.82 1.45; Al -4.72 -4.14 -1.90; Ru -6.01 -2.02 -1.74; O -0.92 0.39 6.50; Si 4.73 -2.16 4.10; Si -4.84 3.94 2.34; Ru 6.06 2.24 -1.76; Ru -6.08 2.18 -1.85; Si 2.18 -2.59 5.82; O 3.60 -2.80 5.07; O -5.81 -0.97 3.61; Si -6.51 -0.32 2.31; O -4.02 1.64 5.40; Ru -3.00 -2.03 -6.04; Si -2.87 -2.58 5.91; Ru -3.02 2.13 -6.05; Ru 2.96 -2.03 -6.12; Ru 2.95 2.18 -6.10; Ru -5.97 0.08 -3.95; Ru 6.01 0.09 -4.04; Si -5.44 -2.38 4.30; Si 5.75 4.03 2.23; O -0.36 2.96 6.80; O 2.26 -1.43 6.95; Al 4.45 0.08 -6.10; O -2.85 -1.31 6.91; Al 7.25 -2.33 0.20; Al -1.57 4.27 -6.11; O -5.76 -3.67 3.38; Al 1.51 4.28 -6.13; Al -4.54 0.05 -6.14; Al 7.42 0.04 -1.85; Si 4.68 1.58 5.87; O 7.42 -1.36 1.63; Al -7.18 3.02 0.19; O 4.24 0.19 6.55; O 1.74 -3.96 6.56; Si -1.88 -0.24 7.64; O -7.36 0.97 2.80; O 6.03 1.29 5.03; O 6.12 -1.96 4.90; O 6.51 3.32 3.47; O 6.94 -4.02 1.13; Ru -0.04 0.07 -8.21; Ru 5.87 -4.12 -4.03; Si 3.22 -0.36 7.67; Si -5.48 1.82 6.03; Ru -6.01 4.29 -4.02; Si 7.12 1.95 4.03; O -6.47 2.31 4.87; O -3.35 -3.89 6.73; Al 1.43 -2.03 -8.21; Al -1.50 -2.06 -8.20; Si 0.65 3.92 7.63; Al -1.53 2.18 -8.21; Al 1.48 2.16 -8.23; Al 7.36 -4.02 -2.08; O 2.34 0.84 8.28; Al 7.42 -2.02 -3.97; Al -4.46 4.29 -6.07; Al 4.44 4.30 -6.16; Ru 2.96 0.06 -8.21; Al 7.41 2.21 -4.06; Ru -2.98 0.06 -8.21; O -2.75 0.96 8.27; Ru 5.94 -2.03 -6.12; Ru -6.01 -2.04 -6.10; Ru 5.93 2.18 -6.13; Ru -5.98 2.18 -6.10; O -6.30 -2.55 5.65; O -0.13 -3.27 8.29; O -1.07 -0.96 8.83; O 4.90 2.67 7.05; O -6.03 0.44 6.66; Ru 0.00 4.27 -8.19; O 1.31 3.10 8.84; O -5.42 2.95 7.19; Al -4.50 -2.04 -8.20; Al 4.41 2.19 -8.22; Al -4.47 2.17 -8.20; Al 4.46 -2.05 -8.25; Al 7.44 0.08 -6.15; Si 7.08 -2.44 6.10; Ru -3.01 4.28 -8.19; Ru 2.93 4.30 -8.25; O 4.03 -1.01 8.89; Si -0.51 -2.31 9.54; Si -4.39 4.01 7.84; Si 2.02 1.83 9.52; Ru 5.91 0.07 -8.22; O 6.63 -3.90 6.60; O 4.69 -3.44 8.30; Ru -5.99 0.07 -8.23; Si -3.02 1.89 9.56; O 7.03 -1.36 7.30; O -3.58 3.31 9.04; Si 5.69 3.89 7.73; Al 1.44 0.07 -10.27; Si -6.91 -0.20 7.85; Al -1.52 0.06 -10.37; O -5.27 -3.23 8.46; Al 7.40 4.29 -6.10; Ru -0.04 2.17 -10.34; Ru -0.02 -2.04 -10.38; O 0.69 -1.88 10.55; O -5.90 -0.76 8.98; O 1.12 1.05 10.66; Si 4.54 -2.39 9.53; O -1.72 2.17 10.48; Ru 2.92 -2.03 -10.35; Ru -2.99 -2.07 -10.34; Ru -5.99 4.28 -8.16; Ru 5.93 4.28 -8.22; Ru 2.98 2.16 -10.42; O -1.56 -3.09 10.52; O 7.06 0.90 8.53; Ru -3.02 2.26 -10.47; O 3.29 2.38 10.37; Al -4.42 0.07 -10.26; Al -1.41 4.32 -10.21; Si -5.40 -2.13 9.62; Al 4.47 0.06 -10.33; Al 7.42 -2.04 -8.22; Al 7.43 2.17 -8.23; Al 1.45 4.28 -10.36; O -4.12 1.16 10.51; O -4.09 -1.99 10.56; O 3.48 -2.99 10.61; O 6.61 3.40 8.97; Al 4.38 4.31 -10.28; Al -4.59 4.34 -10.20; Ru -0.26 -0.45 12.03; Si 6.94 2.01 9.68; Ru 5.89 2.20 -10.34; Ru -5.93 2.14 -10.33; O 5.87 -2.03 10.39; Ru -6.03 -1.98 -10.38; Ru 5.98 -2.08 -10.41; Al -1.87 1.43 12.12; O 5.78 1.61 10.79; Ru 2.39 -0.31 12.15; Al 0.92 2.00 12.19; Al 0.99 -2.77 12.11; Al -2.02 -2.33 12.10; Ru -0.82 3.82 11.97; Ru -3.63 -0.38 12.06; Al 7.36 0.11 -10.25; Al 4.06 1.61 11.85; O -6.69 2.07 10.69; Ru 2.68 3.80 11.99; O -6.45 -2.61 10.82; Al 3.89 -2.35 12.23; Al -5.17 1.70 11.87; Ru -3.02 4.15 -12.14; Ru 5.53 -0.42 12.08; Al -4.90 -2.64 12.15; Al 7.49 4.26 -10.24; Ru -6.03 -0.04 -12.22; Al 6.87 -2.58 11.81; Ru 5.96 4.26 -12.23; Ru -6.49 3.83 12.18; Al 7.47 2.13 -12.22"}, "notes_on_the_results": {"doubts": ["In r²SCAN, at the interface, the final single point has forces of up to 0.26 eV/Å, so the form may lie somewhat lower.", "In r²SCAN and RPBE, at the interface, the cell without the guest is magnetic, which may be an artefact."]}, "run_times": ["relaxations with the learned potential PET-MAD, which propose the guest's sites, 3 runs (128 to 234 atoms): 42 to 579 s each on 16 vCPUs (AMD EPYC, Intel Xeon).", "r²SCAN relaxation, 2 runs (128 atoms): 159 to 208 s each on 8 vCPUs (AMD EPYC, Intel Xeon).", "r²SCAN single point, with a search for lower electronic states, in the DFT code, 5 runs (128 to 234 atoms): 33 to 133 s each on one H100.", "PBEsol stresses of the perfect crystal, for its lattice, in the DFT code (2 atoms): 5 s on 16 vCPUs (AMD EPYC).", "PBEsol single point, with a search for lower electronic states, in the DFT code, 5 runs (128 to 234 atoms): 28 to 64 s each on one H100.", "PBEsol single point, with a search for lower electronic states, in the DFT code (128 atoms): 25 s on one H200.", "RPBE stresses of the perfect crystal, for its lattice, in the DFT code (2 atoms): 5 s on 16 vCPUs (AMD EPYC).", "RPBE single point, with a search for lower electronic states, in the DFT code, 5 runs (128 to 234 atoms): 25 to 73 s each on one H100.", "RPBE single point, with a search for lower electronic states, in the DFT code (128 atoms): 24 s on one H200.", "r²SCAN relaxation, 10 runs (234 atoms): 181 to 694 s each on 16 vCPUs (AMD EPYC, Intel Xeon).", "r²SCAN single point, with a search for lower electronic states, in the DFT code, 8 runs (234 atoms): 1,075 to 3,808 s each on 32 vCPUs (AMD EPYC, Intel Xeon).", "PBEsol single point, with a search for lower electronic states, in the DFT code (234 atoms): 530 s on 32 vCPUs (Intel Xeon).", "RPBE single point, with a search for lower electronic states, in the DFT code (234 atoms): 902 s on 32 vCPUs (AMD EPYC).", "r²SCAN relaxation, in which at least one calculation stopped for want of memory, 4 runs: 541 to 857 s each on 16 vCPUs (AMD EPYC).", "r²SCAN relaxation (234 atoms): 1,301 s on 32 vCPUs (Intel Xeon).", "r²SCAN relaxation, 7 runs (234 atoms): 72 to 118 s each on one H100."]}